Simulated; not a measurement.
{"formula": "Al2TiO5", "space_group": "Cmcm", "property": "point defect", "of": {"defect": "F on O's site", "site": ["O", "8f", 0, 0.0445, 0.617]}, "method": {"name": "r²SCAN supercell at one k-point, searched from several starting structures in PBEsol, corrected for its size, and set against HSE06's band edges", "program": "VASP 6.6.1, with our DFT code for the band edges and the permittivity, and pydefect 0.10.1 for the correction", "known_error": "Twenty donors' levels were 0.15 eV from measured ones on average, but the seven deeper than 0.1 eV were 0.4 off and the worst 1.4; formation energies were 0.5 eV off for Schottky and Frenkel pairs, nearly all in halides, and a like calculation of neutral oxygen vacancies was 0.8 eV off."}, "notes": ["Only the nearest neighbours are listed, so longer bonds may be left out. In such a compound of Ti, HSE06's gap may be too wide as well as too narrow, and the levels' depths err with it. The edges' error also passes into the formation energies of charged states, and of those with a shallow or localised carrier.", "The remaining notes are on the crystal's structure and ground state.", "In a wide-gap oxide of Ti, V, Nb, Ta, Mo or W, the gap in r²SCAN is typically 0 to 15% below the measured edge of absorption, by our tests."], "structure": {"cell": {"a": 3.592, "b": 9.347, "c": 9.671}, "sites": [["Al", "8f", 0, 0.1405, 0.0557], ["Ti", "4c", 0, 0.8159, 0.25], ["O", "4c", 0, 0.2359, 0.25], ["O", "8f", 0, 0.0445, 0.617], ["O", "8f", 0, 0.3125, 0.5665]], "relaxed_in": "r²SCAN", "starting_structure": "a calculated one from the Materials Project"}, "values": {"host_band_gap_eV": 4.75, "stable_charges": [1, 0], "transition_levels": [{"charges": "+1/0", "above_valence_band_eV": 3.83, "below_conduction_band_eV": 0.93}], "formation_energy_with_fermi_level_at_valence_band_top_eV": {"+1": -3.28, "0": 0.54}, "formation_energy_with_fermi_level_in_mid_gap_eV": -0.91, "growth_for_these_energies": {"favours_the_defect": "most", "chemical_potentials_from_elements_at_0_K_eV": {"F": -4.4, "O": -4.0}, "in_equilibrium_with": ["the phases into which the crystal would decompose, in its place", "solid Al₂O₃ from the Materials Project", "solid AlF₃ from the Materials Project", "solid Ti₅O₉"]}, "unpaired_electrons": {"+1": 0, "0": 1}, "capture_of_a_carrier": {"charge_before": 0, "captures": "hole", "zero_phonon_line_eV": 3.83, "relaxation_energy_eV": 0.7, "mean_phonon_energy_meV": 93, "huang_rhys_factor": 7.5, "classical_barrier_to_nonradiative_capture_eV": 3.51, "emission_peak_if_radiative_eV": 3.13, "emission_width_at_300_K_eV": 0.62}}, "ground_state": {"method": "r²SCAN", "program": "our DFT code", "energy_above_hull_meV_per_atom": 23, "magnetic_order": "none"}, "notes_on_the_results": {"notes": ["Charges from +1 to −1 were calculated, in a supercell of 96 atoms whose images lie 10.0 Å apart. There, at one mean-value k-point, away from Γ, VASP relaxed ten defect structures with PBEsol, and then, with r²SCAN, the best at each charge that the defect held. A relaxation stops, often at its first step in the second functional, once it is predicted to gain under 4 meV more in the first or 8 meV in the second, and that gain is counted. One that runs out of steps may have up to 50 meV left. The size correction (after Kumagai and Oba) uses a static permittivity of 9 to 24 by axis. Of three sites it is on the one that is lowest at a charge of +1, by 0.05 and 0.74 eV in PBEsol. Its other charges were started only there, and on another site its levels may differ.", "Aligned by the mean electrostatic potential, HSE06's valence-band top lies 0.76 eV below r²SCAN's, and its conduction-band bottom 0.54 eV above r²SCAN's, whose gap is 3.45 eV with the supercell's settings. Unless it is said below, a deep level stays put while those edges move, so its depth changes by that edge's shift.", "At a charge of +1, it has 2 Al at 1.88 to 2.02 Å and 1 Ti at 2.06 Å, where O had 2 Al at 1.83 to 1.90 Å and 1 Ti at 1.83 Å. At a charge of 0, with one unpaired electron and 69% of the atoms' spin on one Ti, it has 2 Al at 1.84 to 2.02 Å and 1 Ti at 2.08 Å, where O had 2 Al at 1.83 to 1.90 Å and 1 Ti at 1.83 Å.", "These energies put the crystal 23 meV per atom above its competing phases of other formulas, which is within the functional's error, so it is taken as level with them, which narrows the chemical potentials' range or fixes them.", "At a charge of 0 the defect can capture a hole from the valence-band top, which frees 3.83 eV. The atoms then move, by 0.8 amu^½ Å in mass-weighted distance, and give 0.70 eV to phonons, so the emission peaks at 3.13 eV. Of that relaxation, 0.33 eV is the correction for the cell's size, mostly for the ions' polarisation beyond it. The motion and its forces are only those within the cell. By the forces that set off that motion, the phonons' mean energy is 93 meV, and so the Huang–Rhys factor is 7.5. That makes the band 0.60 eV wide at half its height in the cold, and 0.62 eV at 300 K. The two states' parabolas cross 3.5 eV up, which is the classical barrier to capture without light. Any error in HSE06's gap passes into these energies. Stiff modes rule the phonons' mean energy, so the Huang–Rhys factor is a lower bound. The hole is taken from its band's edge, though by this method it first traps itself in this crystal, by 0.39 eV, which would lower the zero-phonon line by as much. In our tests in GaN, this method's emission peaks were 0.15 to 0.9 eV too low.", "F₂ and O₂ are taken as no richer than at 1000 K and 1 bar, and all else is at 0 K. With the Fermi level less than 3.28 eV above the valence-band top its energy is below zero, so it would form until it had pushed the Fermi level back."]}, "run_times": {"this_property": ["Our DFT code, r²SCAN single point (16 atoms, 80 k-points): 15 s on 4 vCPUs (Intel Xeon Platinum 8259CL).", "Our DFT code, HSE06 single point with band energies (16 atoms, 48 k-points, bands at 3 k-points): 32 s on 16 vCPUs (AMD EPYC).", "Our DFT code, r²SCAN single point with band energies (16 atoms, 108 k-points, bands at 4 k-points): 4 s on 4 vCPUs (AMD EPYC).", "Our DFT code, r²SCAN DFPT Γ-point phonons, permittivity and Born charges with their ground state (16 atoms, 80 k-points, further k-points of its own for the field's response): 14 s on 16 vCPUs (AMD EPYC).", "pydefect, finite-size charge corrections, 11 runs: 2 to 3 s each on 4 vCPUs, summing to 27 s.", "Its runs, timed or not, include those on the perfect crystal, and any on an element, but not those behind its hull of competing phases."]}}